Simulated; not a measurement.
{"material": "amorphous SiO₂/largely crystalline HfO₂ with an oxide layer of 75% Tc and 25% Ba", "family": "dipole layers between amorphous silica and largely crystalline hafnia", "design": {"dopant": "Tc", "codopant": "Ba", "share": 25}, "added_cations_1e14_per_cm2": {"Ba": 1.81, "Tc": 5.44}, "method": "Learned potentials made this structure. NEP89 quenched the two films, and PET-MAD relaxed them, and then, with every mass set to 25 u, melted the middle of the stack at 5000 K, held it at 3200 K for 4.5 ps, cooled it to 1400 K in 9 ps and then to 100 K, and relaxed it. r²SCAN at 500 eV (PAW, Γ point, dipole correction) then relaxed it for up to 12 steps, towards 0.12 eV/Å. Atoms tagged 0 stayed where the potentials put them, and those tagged 2 moved as one body. The undoped stacks' and crystalline oxides' values were calculated beforehand in the DFT code, with the same PAW files. A threshold shift is the vacuum step of a blank, which is the same stack with a layer of HfO₂, less this stack's. In trials with Tc alone, no chain of bonds joined the silica to the hafnia in 8 of 11 cells. The shift of such a cell is that of two separate faces with the oxide between them, and not of a bonded gate stack.", "check_against_measurements": "This method missed its check: for six elements, differences between mean shifts were 0.32 V off, where 0.25 was allowed and predicting no change gives 0.44. That supports a large change's direction, and not its size. The other quantities are unchecked. No measured shift was compared for Ba. No measured shift was compared for Tc.", "limits": "There is no silicon channel, gate metal or fixed charge, and the layer was put at the interface by hand. The potentials have no explicit long-range electrostatics. PET-MAD's energies favour large dipoles more than r²SCAN's do, so it probably exaggerates differences between layers. The slab's free faces can set its gap. The melt's height is fixed by an assumed volume for each oxide, which the added thickness mostly repeats.", "note": "This is one small glass. Its step scatters from glass to glass by 0.6 to 1.2 V, depending on the layer, so only the mean of many is a prediction. A state's shares are as the DFT code divides it among the atoms, and another division would give other shares.", "zero_of_the_shifts": "The blank only adds HfO₂ to HfO₂, which should shift nothing, yet its vacuum step lies 0.26 ± 0.05 V from that of the stack with no layer, for an unknown cause. So the zero of these shifts is unsure by about that much, and those from the blank were mostly more negative than the measured ones.", "r2SCAN": {"vacuum_step_hafnia_less_silica_eV": -0.916, "slab_gap_eV": 0.534, "highest_filled_state_shares": {"O": 0.94, "Si": 0.03, "Hf": 0.0, "Tc": 0.01, "Ba": 0.02}, "lowest_empty_state_shares": {"O": 0.5, "Si": 0.01, "Hf": 0.01, "Tc": 0.48, "Ba": 0.0}, "threshold_shift_V": -0.729, "largest_force_left_eV_per_angstrom": 0.38, "dopants": {"Ba": {"effective_coordination_number": 3.54, "oxygen_bond_angstrom": 2.562, "share_of_its_oxygens_on_Si": 0.56, "share_of_its_oxygens_on_Hf": 0.0}, "Tc": {"effective_coordination_number": 3.94, "oxygen_bond_angstrom": 1.715, "share_of_its_oxygens_on_Si": 0.08, "share_of_its_oxygens_on_Hf": 0.46}}, "Si_O_Si_bridges": 45, "oxygens_on_one_Si": 6, "O_O_bonds": 0}, "structure_from_the_learned_potentials": {"cell_angstrom": [10.5, 10.5, 32.0], "elements": "O O O O O O Si Si Si O O O Si O Si Si Si Si O O O O O Si O O O Si O O Si O O O Si O O O Si O O Si O O O O O Si Si O Si O O O O O Si O O Si O Si O Si Si Si O O Si O O O O Hf Hf O Hf Hf O O Hf O O O Hf O O O O O O O Hf O Hf O O O O O Hf Hf O O O Hf Hf Hf O Hf O Hf O O O Hf O Hf O O O O O Hf O O O O O Hf O O Hf O Hf O O O Hf O O Hf Hf O Tc O O O O O O O O Ba O O Tc O Tc O Tc O Ba O O O O Tc O O O O O Tc O", "tags": "1100110000001101000110000111010110110110110000010000101110000101010101111222211212222121212221212122212221121111211212122121111222121111111122121111111111111111111111111111111", "positions_angstrom": [[3.575, 5.344, 10.783], [5.496, 4.48, 16.265], [2.245, 6.961, 6.098], [9.739, 0.756, 5.311], [1.041, 1.347, 11.214], [6.732, 10.252, 10.48], [4.377, 3.445, 6.879], [8.325, 4.834, 6.66], [2.793, 5.748, 7.026], [3.972, 4.904, 6.247], [1.731, 2.239, 8.949], [9.006, 8.667, 5.639], [6.57, 10.093, 12.116], [5.106, 9.291, 12.313], [6.05, 4.673, 8.887], [9.286, 8.986, 13.04], [5.438, 9.182, 6.715], [8.047, 7.608, 6.436], [8.058, 1.578, 7.082], [10.291, 5.231, 14.029], [3.79, 7.927, 10.498], [2.16, 9.079, 7.848], [0.265, 2.458, 6.888], [9.608, 6.411, 8.67], [4.755, 3.789, 8.44], [7.193, 4.067, 9.936], [3.257, 3.905, 13.037], [0.98, 10.242, 11.345], [3.973, 8.956, 6.04], [8.604, 4.243, 12.156], [6.451, 1.424, 6.96], [9.775, 3.111, 10.019], [9.099, 9.232, 14.667], [10.213, 9.863, 7.518], [9.164, 4.02, 13.743], [1.462, 3.887, 11.091], [1.187, 9.284, 5.441], [5.602, 6.11, 9.481], [0.57, 6.47, 13.446], [9.506, 5.06, 7.772], [9.314, 5.796, 10.146], [2.564, 4.768, 11.904], [5.422, 9.258, 8.359], [1.712, 4.614, 7.498], [3.032, 2.526, 6.765], [6.487, 8.022, 6.309], [5.645, 2.652, 6.248], [4.054, 6.512, 9.787], [9.346, 2.083, 6.222], [3.34, 6.514, 8.339], [2.411, 8.58, 6.313], [6.914, 4.845, 7.506], [7.818, 9.038, 12.422], [8.411, 7.38, 8.045], [0.586, 9.5, 9.978], [10.346, 10.063, 12.482], [0.833, 2.664, 10.279], [0.404, 7.352, 8.442], [8.251, 6.157, 5.723], [1.647, 2.975, 7.52], [6.047, 0.08, 6.156], [3.874, 9.346, 11.264], [5.942, 1.275, 8.493], [8.72, 4.288, 10.556], [10.173, 9.781, 5.897], [5.581, 10.491, 9.392], [8.738, 3.546, 5.738], [4.164, 0.054, 10.201], [0.667, 8.96, 8.462], [6.589, 0.925, 12.926], [2.413, 9.703, 11.931], [4.378, 2.535, 18.35], [0.38, 5.268, 17.298], [1.946, 4.418, 25.156], [8.943, 4.412, 25.163], [0.194, 0.277, 24.865], [0.199, 7.002, 26.258], [8.628, 5.439, 21.303], [7.141, 3.968, 21.001], [7.197, 5.528, 24.878], [1.943, 5.395, 21.097], [7.197, 0.278, 24.872], [5.448, 5.858, 26.689], [0.178, 2.999, 24.674], [3.695, 1.749, 26.258], [8.953, 9.448, 23.089], [1.944, 0.609, 26.675], [8.922, 5.853, 19.405], [5.442, 3.046, 26.642], [1.95, 9.453, 23.055], [1.954, 8.302, 26.621], [3.713, 8.251, 24.669], [0.19, 1.75, 26.257], [3.407, 9.381, 20.474], [3.704, 7.004, 26.257], [7.049, 9.288, 20.725], [8.949, 8.299, 26.635], [10.046, 7.564, 12.856], [1.95, 5.862, 26.681], [1.937, 3.049, 26.624], [5.449, 9.664, 25.153], [0.242, 8.351, 22.587], [8.945, 0.604, 26.682], [3.698, 0.278, 24.863], [5.454, 8.3, 26.632], [10.46, 3.008, 22.516], [7.291, 8.431, 22.463], [5.448, 4.413, 25.165], [5.299, 8.138, 18.64], [7.116, 2.681, 22.592], [1.421, 6.79, 22.319], [5.413, 5.195, 21.029], [5.44, 0.604, 26.68], [5.491, 9.384, 23.016], [1.9, 3.979, 22.934], [7.193, 1.75, 26.265], [1.863, 3.971, 19.232], [8.944, 9.663, 25.155], [3.825, 6.524, 20.615], [8.952, 5.856, 26.686], [3.703, 3.0, 24.676], [3.155, 5.612, 17.37], [3.701, 5.526, 24.873], [3.448, 7.895, 19.253], [8.899, 8.527, 18.57], [5.464, 4.245, 22.987], [6.716, 6.556, 21.707], [8.936, 3.047, 26.64], [7.191, 2.997, 24.679], [1.947, 9.668, 25.149], [2.777, 1.296, 22.13], [0.195, 5.525, 24.872], [3.688, 10.075, 22.274], [0.7, 0.367, 18.426], [3.779, 2.877, 22.603], [1.378, 6.805, 19.517], [8.863, 1.795, 22.4], [5.431, 1.639, 22.359], [7.011, 9.167, 18.816], [9.127, 7.179, 22.093], [0.193, 8.249, 24.672], [7.201, 7.004, 26.264], [10.129, 6.979, 18.459], [7.203, 8.248, 24.674], [6.64, 4.868, 17.445], [0.024, 4.525, 21.159], [4.894, 1.593, 15.807], [1.434, 7.182, 14.724], [1.795, 9.928, 15.222], [7.618, 6.994, 14.472], [3.677, 4.103, 21.045], [0.468, 1.813, 20.77], [3.539, 0.005, 17.602], [1.692, 2.021, 14.055], [5.776, 5.17, 18.969], [1.736, 6.1, 12.417], [1.899, 4.481, 17.6], [7.894, 4.202, 14.673], [10.356, 0.446, 19.877], [9.775, 7.31, 16.359], [8.273, 7.93, 15.683], [8.718, 0.674, 19.513], [5.904, 3.194, 13.591], [2.118, 8.168, 17.398], [7.651, 3.552, 17.692], [8.876, 4.262, 23.06], [7.084, 8.86, 16.506], [2.348, 8.398, 15.676], [3.971, 8.289, 15.329], [2.052, 3.151, 16.541], [0.166, 9.462, 20.779], [6.27, 0.46, 18.107], [9.982, 2.666, 13.83], [4.774, 1.161, 17.453], [7.494, 6.319, 17.017]]}, "structure_after_r2SCAN": {"cell_angstrom": [10.5, 10.5, 32.0], "elements": "O O O O O O Si Si Si O O O Si O Si Si Si Si O O O O O Si O O O Si O O Si O O O Si O O O Si O O Si O O O O O Si Si O Si O O O O O Si O O Si O Si O Si Si Si O O Si O O O O Hf Hf O Hf Hf O O Hf O O O Hf O O O O O O O Hf O Hf O O O O O Hf Hf O O O Hf Hf Hf O Hf O Hf O O O Hf O Hf O O O O O Hf O O O O O Hf O O Hf O Hf O O O Hf O O Hf Hf O Tc O O O O O O O O Ba O O Tc O Tc O Tc O Ba O O O O Tc O O O O O Tc O", "tags": "1100110000001101000110000111010110110110110000010000101110000101010101111222211212222121212221212122212221121111211212122121111222121111111122121111111111111111111111111111111", "positions_angstrom": [[3.497, 5.358, 10.814], [5.024, 4.475, 16.375], [2.245, 6.961, 6.098], [9.739, 0.756, 5.311], [0.958, 1.31, 11.197], [6.699, 10.271, 10.493], [4.377, 3.445, 6.879], [8.325, 4.834, 6.66], [2.793, 5.748, 7.026], [3.972, 4.904, 6.247], [1.731, 2.239, 8.949], [9.006, 8.667, 5.639], [6.541, 10.031, 12.113], [5.06, 9.272, 12.297], [6.05, 4.673, 8.887], [9.215, 8.884, 12.988], [5.438, 9.182, 6.715], [8.047, 7.608, 6.436], [8.058, 1.578, 7.082], [10.165, 5.116, 14.093], [3.746, 7.923, 10.483], [2.16, 9.079, 7.848], [0.265, 2.458, 6.888], [9.608, 6.411, 8.67], [4.755, 3.789, 8.44], [7.195, 4.059, 9.915], [3.222, 3.814, 13.03], [0.932, 10.21, 11.343], [3.973, 8.956, 6.04], [8.626, 4.209, 12.12], [6.451, 1.424, 6.96], [9.763, 3.1, 9.965], [8.911, 9.163, 14.63], [10.213, 9.863, 7.518], [9.12, 3.851, 13.685], [1.429, 3.852, 11.096], [1.187, 9.284, 5.441], [5.573, 6.084, 9.523], [0.463, 6.337, 13.515], [9.506, 5.06, 7.772], [9.311, 5.789, 10.14], [2.522, 4.716, 11.934], [5.422, 9.258, 8.359], [1.712, 4.614, 7.498], [3.032, 2.526, 6.765], [6.487, 8.022, 6.309], [5.645, 2.652, 6.248], [4.021, 6.491, 9.804], [9.346, 2.083, 6.222], [3.34, 6.514, 8.339], [2.411, 8.58, 6.313], [6.914, 4.845, 7.506], [7.764, 8.919, 12.344], [8.411, 7.38, 8.045], [0.553, 9.468, 9.98], [10.306, 9.953, 12.483], [0.803, 2.642, 10.268], [0.404, 7.352, 8.442], [8.251, 6.157, 5.723], [1.647, 2.975, 7.52], [6.047, 0.08, 6.156], [3.835, 9.337, 11.244], [5.942, 1.275, 8.493], [8.718, 4.272, 10.528], [10.173, 9.781, 5.897], [5.562, 10.495, 9.387], [8.738, 3.546, 5.738], [4.14, 0.054, 10.192], [0.667, 8.96, 8.462], [6.619, 0.798, 13.016], [2.379, 9.708, 11.922], [3.954, 2.319, 18.506], [-0.345, 4.796, 17.136], [0.998, 3.576, 25.243], [7.995, 3.57, 25.249], [-0.754, -0.565, 24.951], [-0.749, 6.16, 26.344], [7.698, 4.624, 21.406], [6.177, 3.146, 21.084], [6.249, 4.686, 24.964], [0.994, 4.658, 21.122], [6.249, -0.564, 24.958], [4.5, 5.016, 26.775], [-0.77, 2.157, 24.76], [2.747, 0.907, 26.344], [8.019, 8.612, 23.18], [0.996, -0.233, 26.761], [7.934, 4.86, 19.456], [4.494, 2.204, 26.728], [1.029, 8.655, 23.126], [1.006, 7.46, 26.707], [2.765, 7.409, 24.756], [-0.758, 0.908, 26.343], [2.627, 8.625, 20.556], [2.756, 6.162, 26.344], [6.105, 8.615, 20.903], [8.001, 7.457, 26.721], [9.951, 7.451, 12.924], [1.002, 5.02, 26.767], [0.989, 2.207, 26.71], [4.501, 8.822, 25.24], [-0.682, 7.569, 22.682], [7.997, -0.238, 26.769], [2.75, -0.564, 24.949], [4.506, 7.458, 26.719], [9.532, 2.209, 22.602], [6.346, 7.616, 22.573], [4.5, 3.571, 25.252], [4.662, 7.614, 18.66], [6.145, 1.845, 22.67], [0.506, 6.016, 22.364], [4.502, 4.399, 21.132], [4.492, -0.238, 26.767], [4.549, 8.561, 23.114], [0.948, 3.174, 23.043], [6.245, 0.908, 26.351], [1.062, 3.324, 19.09], [7.996, 8.821, 25.242], [2.978, 5.765, 20.625], [8.004, 5.014, 26.773], [2.755, 2.158, 24.763], [2.424, 5.482, 17.782], [2.753, 4.684, 24.959], [2.88, 7.193, 19.276], [8.081, 7.765, 18.973], [4.518, 3.42, 23.064], [5.793, 5.736, 21.868], [7.988, 2.205, 26.727], [6.243, 2.155, 24.766], [0.999, 8.826, 25.236], [1.773, 0.531, 22.203], [-0.753, 4.683, 24.958], [2.779, 9.338, 22.367], [-0.214, -0.451, 18.489], [2.786, 2.104, 22.681], [0.313, 5.891, 19.533], [7.926, 1.012, 22.446], [4.438, 0.812, 22.444], [6.328, 8.688, 19.029], [8.224, 6.42, 22.024], [-0.755, 7.407, 24.758], [6.253, 6.162, 26.35], [9.06, 6.126, 18.546], [6.255, 7.406, 24.761], [6.144, 4.503, 17.641], [-0.884, 3.728, 21.243], [4.451, 1.411, 15.914], [1.213, 7.055, 14.866], [1.148, 9.792, 15.4], [7.353, 6.836, 14.642], [2.72, 3.353, 21.124], [-0.471, 1.1, 20.743], [2.726, 0.053, 17.57], [1.716, 1.874, 14.032], [5.179, 4.767, 19.103], [1.671, 6.006, 12.529], [1.219, 4.236, 17.652], [7.844, 3.915, 14.613], [9.453, -0.313, 19.934], [9.36, 7.276, 16.6], [8.071, 7.938, 15.664], [7.784, -0.109, 19.566], [5.763, 2.97, 13.877], [1.696, 8.001, 17.543], [6.843, 2.982, 17.673], [7.943, 3.456, 23.134], [6.9, 8.679, 16.651], [1.924, 8.364, 15.867], [3.551, 8.492, 15.512], [1.753, 3.17, 16.437], [-0.688, 8.806, 20.927], [5.444, -0.05, 18.197], [10.041, 2.558, 13.681], [4.158, 0.949, 17.547], [7.27, 5.796, 17.21]]}, "run_times": ["melt and quench of 2 cells with the learned potential PET-MAD, 64 runs (175 atoms): 2,248 to 10,662 s each on 4 vCPUs (AMD EPYC, Intel Xeon).", "r²SCAN relaxation, 127 runs (175 atoms): 218 to 2,602 s each on 16 vCPUs (AMD EPYC, Intel Xeon).", "HSE06 single point, 2 runs (175 atoms): 895 to 1,028 s each on 16 vCPUs (AMD EPYC)."]}